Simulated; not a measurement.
{"formula": "Ag2CuTaTe4", "space_group": "P-42m", "property": "lattice thermal conductivity", "of": {"temperature_K": 600}, "method": {"name": "the phonons' Boltzmann equation with three-phonon, four-phonon and isotope scattering, and wave-like tunnelling between branches, on forces from r²SCAN+rVV10", "program": "The DFT code, phono3py 4.13 and FourPhonon 1.3, with our own scripts for the force constants", "known_error": "In our test of r²SCAN near 300 K on 7 crystals with such strongly damped phonons, it was typically a factor of 1.4 from the measured value, and mostly too low."}, "notes": ["Ag and Cu are ordered here on sites with like surroundings, over which a real sample may mix them at random. The conductivity is the ordered model's. Scattering by disorder is left out, so the disordered alloy's may be several times lower, above all where it mixes unlike masses.", "The conductivity is a mean over directions, for the perfect lattice as it is at 0 K, whether or not that survives to this temperature.", "The force constants were fitted to the forces in 140 randomly displaced supercells, with Born charges found by perturbation theory with r²SCAN.", "The strongest bonds set the cubic forces' share, which says little of a loosely held atom.", "The carriers' medians are weighted by the heat that each mode carries, and that of the free path needn't be the product of the other two. These medians follow whichever modes still carry the heat, so more scattering can raise them.", "Branches are counted from the lowest at each wavevector.", "The phonons' mesh has 1,331 wavevectors, and a listed mode's share of the heat is that of all its equivalent wavevectors together. The modes nearest Γ also stand for the longer waves that the mesh misses, so their shares, and those of the lowest frequencies, depend on the mesh. The four-phonon rates are sampled at random, so the lifetime and share of a mode that is scattered mostly that way can be far off.", "Tunnelling between branches is in the conductivity, and is left out of the shares of the heat and of the medians.", "Wavevectors q are in the reciprocal axes of the conventional cell.", "The values leave out spin–orbit coupling.", "The remaining notes are on the crystal's structure and ground state.", "r²SCAN+rVV10 puts Cu's and Ag's filled d levels too high, so such a compound's gap is typically 0.6 to 1.1 eV too narrow, and can close."], "caution": "Some of these results are doubtful; see the notes after them.", "structure": {"cell": {"a": 6.309, "c": 5.967}, "sites": [["Ag", "2e", 0.5, 0, 0], ["Cu", "1b", 0.5, 0.5, 0.5], ["Ta", "1d", 0.5, 0.5, 0], ["Te", "4n", 0.2587, 0.2587, 0.2683]], "relaxed_in": "r²SCAN+rVV10", "starting_structure": "a calculated one, made by putting other elements into a structure from the Materials Project or the Crystallography Open Database and relaxing it with the learned potential PET-OMat"}, "values": {"conductivity_W_per_m_K": 1.3, "conductivity_by_axis_W_per_m_K": {"a": 1.1, "b": 1.1, "c": 1.5}, "isotopically_pure_conductivity_W_per_m_K": 1.3, "conductivity_in_100_nm_grains_W_per_m_K": 0.78, "conductivity_by_axis_within_one_100_nm_grain_W_per_m_K": {"a": 0.7, "b": 0.7, "c": 0.94}, "frequency_below_which_heat_is_carried_in_100_nm_grains_cm-1": {"50%": 25, "90%": 49}, "percent_of_heat_by_the_lowest_three_branches_in_100_nm_grains": 84, "lattice_thermal_diffusivity_mm2_per_s": 0.91, "isochoric_heat_capacity_MJ_per_m3_K": 1.38, "heat_carriers": {"median_free_path_nm": 53, "median_speed_km_per_s": 1.3, "median_lifetime_ps": 39, "percent_of_heat_capacity_that_carries_half_the_heat": 0.56}, "frequency_below_which_heat_is_carried_cm-1": {"50%": 18, "90%": 41}, "percent_of_heat_by_frequency_cm-1": {"0 to 10": 15, "10 to 20": 38, "20 to 30": 27, "30 to 40": 9, "40 to 50": 5, "50 to 60": 2, "over 60": 4}, "percent_of_heat_by_branch": {"1": 32, "2": 29, "3": 29, "4": 4, "5": 1, "6": 1, "7 to 24": 4}, "modes_that_carry_the_most_heat": [{"branch": 3, "at": "q = (1/11, 0, 1/11)", "equivalent_wavevectors": 8, "frequency_cm-1": 18, "speed_km_per_s": 2.4, "lifetime_ps": 52, "percent_of_heat": 4.3}, {"branch": 3, "at": "q = (1/11, 0, 0)", "equivalent_wavevectors": 4, "frequency_cm-1": 13, "speed_km_per_s": 2.6, "lifetime_ps": 76, "percent_of_heat": 4.1}, {"branch": 1, "at": "q = (1/11, 0, 1/11)", "equivalent_wavevectors": 8, "frequency_cm-1": 9, "speed_km_per_s": 1.3, "lifetime_ps": 150, "percent_of_heat": 3.7}, {"branch": 1, "at": "q = (1/11, 0, 0)", "equivalent_wavevectors": 4, "frequency_cm-1": 5, "speed_km_per_s": 1.1, "lifetime_ps": 380, "percent_of_heat": 3.6}, {"branch": 2, "at": "q = (1/11, 0, 0)", "equivalent_wavevectors": 4, "frequency_cm-1": 7, "speed_km_per_s": 1.4, "lifetime_ps": 230, "percent_of_heat": 3.3}, {"branch": 3, "at": "q = (0, 0, 1/11)", "equivalent_wavevectors": 2, "frequency_cm-1": 14, "speed_km_per_s": 2.7, "lifetime_ps": 93, "percent_of_heat": 2.9}, {"branch": 2, "at": "q = (1/11, 0, 1/11)", "equivalent_wavevectors": 8, "frequency_cm-1": 11, "speed_km_per_s": 1.6, "lifetime_ps": 80, "percent_of_heat": 2.7}, {"branch": 3, "at": "q = (1/11, 1/11, 1/11)", "equivalent_wavevectors": 8, "frequency_cm-1": 21, "speed_km_per_s": 2.3, "lifetime_ps": 40, "percent_of_heat": 2.7}], "heat_capacity_weighted_anharmonic_linewidth_percent_of_frequency": 5.0, "that_linewidth_without_four_phonon_scattering_percent": 2.8, "cubic_forces_at_classical_thermal_displacements_percent_of_harmonic": 29, "four_phonon_percent_of_heat_carrying_phonons_scattering": 27, "tunnelling_percent_of_conductivity": 5}, "ground_state": {"method": "r²SCAN+rVV10", "program": "dft", "energy_above_hull_meV_per_atom": 0, "magnetic_order": "none"}, "notes_on_the_results": {"notes": ["The conductivity would be 40% higher without four-phonon scattering, and 1% lower in the relaxation-time approximation.", "Our own correction for the longest sound waves, which phono3py's mesh samples poorly, gives 14% of the conductivity.", "The grains' walls are taken to scatter every phonon. The conductivity in grains includes 0.07 W/(m K) of tunnelling, which was calculated again with the walls' scattering added to the modes' widths. The values by axis within one grain include tunnelling.", "Tunnelling isn't calculated again for the mean values without four-phonon scattering and with one isotope of each element, but is held at 0.07 W/(m K).", "By the fitted force constants, the lowest optical mode at Γ is 38 cm⁻¹, with 56% of its kinetic energy on Ag and 44% on Te; and the lowest mode of the waves that double the cell, at X, is 20 cm⁻¹, moving the atoms mostly perpendicular to c, with 55% of its kinetic energy on Te, 19% on Ta, 15% on Ag and 12% on Cu. Under 40 cm⁻¹ the fit can be off by tens of cm⁻¹, and can hide a weak instability. A mode can be low because its atoms are heavy, so these shares needn't show which atom is held most loosely.", "At 600 K its phonons are strongly damped. Heat then also shifts their frequencies, which is left out, and can change the value by a third or more.", "A separate calculation of its harmonic spectrum, by frozen waves, found no imaginary mode at its own wavevectors."]}, "run_times": {"this_property": ["Drawing of randomly displaced supercells: 1 s on 4 vCPUs (Intel Xeon).", "r²SCAN+rVV10 single point, 124 runs: from 8 s (32 atoms, 2×2×2 k-mesh) to 30 s (40 atoms, 18 k-points) on 16 vCPUs (AMD EPYC), summing to 26 min.", "r²SCAN+rVV10 single point, 20 runs (24 atoms): from 17 s (2×2×2 k-mesh) to 24 s (9 k-points) on 4 vCPUs (AMD EPYC), summing to 7.0 min.", "r²SCAN DFPT permittivity and Born charges with their ground state (8 atoms, 54 k-points, further k-points of its own for the field's response): 50 s on 4 vCPUs (AMD EPYC).", "phono3py and FourPhonon, phonon Boltzmann transport with three-phonon scattering and randomly sampled four-phonon processes, after a fit of force constants to given forces (8 atoms, 1,331 three-phonon q-points): 3.5 min on 16 vCPUs (AMD EPYC).", "Together these used 8.4 vCPU-hours."]}}